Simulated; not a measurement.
{"step": "Si–H + H on an anion → bare Si + H₂, in a cell of charge +1", "site": "a dangling bond on Si, backed by three O", "place": "3.3 Å into the amorphous SiO₂ from interface 1, Si(001) under SiO₂", "stack": "SiO₂ on Si(001) (model 4)", "series": ["the step X–H + H on an anion → bare X + H₂, in a cell of charge +1 (X is the site's own atom), at the dangling bonds in a stack of SiO₂ on Si(001) (model 4)"], "model": "The clean cell has 280 atoms and is 11.5 × 11.5 Å in the plane. It repeats 18 Å of Si and 16 Å of amorphous SiO₂, with no vacuum. In the plane the Si has r²SCAN's lattice constant (a = 5.444 Å). The film is one small, fully bonded network of about 2.2 g/cm³, which stands in for the glass. The channel's atoms with one, two and three bonds to O number 1, 5 and 6 at interface 1, and 3, 2 and 6 at interface 2. The cell is one of 48 networks that were annealed by switching bonds under a model of springs, with six H atoms on chosen sorts of site. The learned potential PET-MAD relaxed the lowest, and r²SCAN chose among eight for a low energy, a clean gap, a small field in the channel and a usual density. The cell was aged until 47 anneals and pushes with PET-MAD proposed nothing that r²SCAN put 0.01 eV lower. r²SCAN then relaxed its atoms and its period. A real interface has many local structures, and this is only one.", "method": "Plane-wave PAW DFT in our DFT code, with waves that fade out about a cutoff of 510 eV and end at 561, the one k-point (¼, ¼, ¼) and 0.01 eV of Gaussian smearing. A model of springs sketched routes for this step, with its possible partners and the sides from which they meet. A learned potential followed those, and proposed 4 routes. The meta-GGA r²SCAN took a single point at each one's top, and relaxed the ends of the lowest 1, with all atoms free in a fixed lattice. It ran a climbing-image nudged elastic band of five inner images on 1 of them. The screened hybrid HSE06 then relaxed that route's ends and band again. The values in the double range-separated hybrid HISS are single points on HSE06's structures. A charge's periodic images are removed by this study's own solution of Komsa and Pasquarello's model for layered dielectrics. A band edge is the bulk's in the same functional, lined up by the potential in its layer. Every functional's start, top and end were solved with a search for lower electronic states. This is one step at one site of one model, and another mechanism can be lower. The energies have no vibrations, tunnelling or temperature.", "known_errors": "Against 10 measured activation energies of H₂'s reaction with dangling bonds and of the H's loss, with zero-point terms, HSE06 was 0.35 eV off on average (16% of their size). That missed our marks, but beat predicting no change between like cases. The others' mean misses were: HISS 0.36 eV (17%), r²SCAN 0.39 eV (18%). At the Si and Ge of a channel, its barriers counted from H₂ in the gas were on average 0.33 eV too low (21%), and its energies to free an H atom 0.48 eV too high (18%). Some of the measured barriers count from H₂ dissolved in the oxide, which could move that first error by 0.1 eV (6%) either way. Those are all in Si, SiGe, SiC or SiO₂, and no other material's, passivant's or step's energy was checked. This stack's HSE06 barrier for holes from Si into amorphous SiO₂, as a mean over its interfaces, is 0.81 eV (18%) under the median of 4 laboratories' measurements. This stack's HSE06 barrier for electrons from the valence edge of Si into amorphous SiO₂, as a mean over its interfaces, is 0.43 eV (10%) under the median of 2 laboratories' measurements. In 162 cases drawn at random, a wider search from another seed found a top over 0.1 eV lower in r²SCAN for 11, by up to 1.05 eV (65% of its barrier). In 124 cases, VASP's r²SCAN barrier on the same structures differed by 0.01 eV on average (0.9%). A site alone was relaxed once from the clean stack's structure, with no search for lower forms. ", "conventions": "The reaction energy is the end's less the start's. Each is this route's own local minimum, with the reactants or the products side by side, and their lowest form can lie well under it. Atoms keep their numbers in the clean stack, but for added ones and the site's own H, which follow those, and z runs across the layers. Each near atom is given in one periodic image, so a bond may cross the cell's edge. An IAO charge is an atom's charge in our DFT code's intrinsic atomic orbitals. This thin cell's gap is wider than the bulk's, so it can hold a carrier on atoms that it would leave in a thick layer.", "bonds_in_HSE06": {"broken": ["Si127–H281", "O201–H282"], "formed": ["H281–H282"]}, "barrier_eV": {"HSE06": 1.04, "HISS": 1.14, "r²SCAN": 0.91}, "reverse_barrier_eV": {"HSE06": 0.23, "HISS": 0.32, "r²SCAN": 0.17}, "reaction_energy_eV": {"HSE06": 0.81, "HISS": 0.83, "r²SCAN": 0.74}, "eV over the neutral dangling bond alone, H₂ in the gas and a hole at the valence edge of Si": {"start": {"HSE06": -1.44, "HISS": -1.67, "r²SCAN": -1.05}, "top": {"HSE06": -0.39, "HISS": -0.53, "r²SCAN": -0.14}, "end": {"HSE06": -0.62, "HISS": -0.84, "r²SCAN": -0.31}}, "agreement_of_the_functionals": {"spread_of_the_barrier": "0.23 eV, or 22% of HSE06's barrier", "all_give_the_reaction_energy_one_sign": true}, "paths": {"HSE06": {"distance_along_it_angstrom": [0.0, 0.38, 0.82, 1.29, 1.64, 2.04, 2.39], "uncorrected_energy_eV": [0.0, 0.03, 0.32, 0.99, 0.91, 0.78, 0.75], "lengths_angstrom": {"Si127–H281": [1.49, 1.49, 1.52, 1.75, 1.86, 1.92, 1.93], "O201–H282": [0.98, 0.99, 1.06, 1.62, 1.95, 2.36, 2.54], "H281–H282": [1.68, 1.58, 1.26, 0.84, 0.78, 0.77, 0.77]}}, "r²SCAN": {"distance_along_it_angstrom": [0.0, 0.41, 0.78, 1.22, 1.54, 1.87, 2.2], "uncorrected_energy_eV": [0.0, 0.06, 0.46, 0.85, 0.8, 0.7, 0.68], "lengths_angstrom": {"Si127–H281": [1.49, 1.49, 1.58, 1.77, 1.87, 1.93, 1.93], "O201–H282": [0.99, 1.0, 1.16, 1.68, 1.99, 2.32, 2.52], "H281–H282": [1.65, 1.48, 1.14, 0.82, 0.78, 0.77, 0.77]}}}, "hydrogen's_vibrations_in_r²SCAN": {"moving_atoms_with_all_others_held": ["H281", "H282"], "harmonic_modes_per_cm": {"start": [462, 815, 827, 1102, 2139, 3259], "top": [47, 400, 634, 697, 1089, 3104], "end": [205, 369, 402, 728, 891, 4053]}, "note": "The top's unstable mode needs atoms that are held here, so it isn't among these, and the top's zero-point term keeps a mode too many.", "zero_point_energy_to_add_eV": {"barrier": {"H": -0.163, "D": -0.115}, "reverse_barrier": {"H": -0.042, "D": -0.03}, "reaction_energy": {"H": -0.121, "D": -0.086}}}, "rates": {"about": "Estimates as (kT/h) exp(−barrier/kT), with any zero-point term above, and with no entropy or tunnelling. They are for atoms that already lie as at that end, so the supply of a reactant isn't in them. A barrier under 0.15 eV has none, nor has a path with no top between its ends, or an end that is held or that lies over a dip. The isotope ratio is from the harmonic partition functions of the modes above. An error of 0.1 eV is a factor of 18 at 125 °C, and of 6 at 400 °C.", "forward at 125 °C": {"log10_per_second": {"HSE06": 1.8, "HISS": 0.6, "r²SCAN": 3.5}, "spread_in_decades": 2.9, "rate_over_that_with_D_for_every_moving_H": 2.7}, "forward at 400 °C": {"log10_per_second": {"HSE06": 6.6, "HISS": 5.8, "r²SCAN": 7.6}, "spread_in_decades": 1.8, "rate_over_that_with_D_for_every_moving_H": 1.6}, "reverse at 125 °C": {"log10_per_second": {"HSE06": 10.5, "HISS": 9.4}, "spread_in_decades": 1.1, "rate_over_that_with_D_for_every_moving_H": 1.5}, "reverse at 400 °C": {"log10_per_second": {"HSE06": 11.7, "HISS": 11.1}, "spread_in_decades": 0.6, "rate_over_that_with_D_for_every_moving_H": 1.3}}, "electrons_in_HSE06": {"gap of Si, eV": 1.13, "start": {"iao_charges": {"H281": -0.25, "H282": 0.42, "Si127": 1.63, "O201": -0.73}}, "top": {"iao_charges": {"H281": -0.16, "H282": 0.26, "Si127": 1.82, "O201": -0.84}}, "end": {"iao_charges": {"H281": 0.09, "H282": 0.09, "Si127": 1.83, "O201": -0.9}}}, "ends_in_HSE06": {"start": [{"atom": "H281", "bonds_angstrom": {"Si127": 1.486}}, {"atom": "H282", "bonds_angstrom": {"O201": 0.981}}, {"atom": "Si127", "bonds_angstrom": {"H281": 1.486, "O280": 1.612, "O212": 1.617, "O248": 1.624}, "bond_angles_degrees": [105.7, 108.2, 108.5, 110.5, 111.4, 112.4]}, {"atom": "O201", "bonds_angstrom": {"H282": 0.981, "Si143": 1.809, "Si140": 1.818}, "bond_angles_degrees": [112.0, 114.0, 134.0]}], "end": [{"atom": "H281", "bonds_angstrom": {"H282": 0.771}}, {"atom": "H282", "bonds_angstrom": {"H281": 0.771}}, {"atom": "Si127", "bonds_angstrom": {"O212": 1.567, "O248": 1.568, "O280": 1.578}, "bond_angles_degrees": [117.9, 119.2, 119.7]}, {"atom": "O201", "bonds_angstrom": {"Si140": 1.657, "Si143": 1.658}, "bond_angles_degrees": [139.2]}]}, "near_atoms_in_HSE06_angstrom": {"start": {"H282": [-0.07, 0.04, -0.75], "H281": [0.16, 0.0, 0.92], "O201": [-0.16, 0.06, -1.72], "Si127": [0.36, -0.39, 2.34], "O253": [-0.22, -2.43, -1.04], "Si140": [-0.22, -1.61, -2.44], "O255": [-0.09, 2.63, -1.07], "Si143": [-0.15, 1.73, -2.43], "O212": [0.36, -2.0, 2.43], "O187": [3.19, -0.19, 0.77], "O248": [1.78, 0.23, 2.84], "O280": [-0.89, 0.23, 3.15], "Si5": [2.95, 0.92, 1.95], "O190": [2.46, 2.35, 1.36], "O259": [-2.17, -2.57, 2.07], "Si175": [-0.71, -3.21, 2.27], "O272": [0.59, 3.04, 2.92], "Si101": [1.75, -1.89, -3.69], "Si103": [1.73, 1.88, -3.8], "Si107": [-2.2, -1.86, -3.65], "Si108": [-2.09, 1.86, -3.73], "Si150": [-1.24, 0.62, 4.68], "O223": [-0.4, -0.4, 5.59]}, "top, those over 0.1 Å from the start": {"H282": [0.0, 0.0, 0.0], "H281": [0.01, 0.13, 0.83], "O201": [-0.13, 0.05, -1.61], "Si127": [0.35, -0.43, 2.45], "Si140": [-0.21, -1.49, -2.32], "Si143": [-0.14, 1.61, -2.31], "O212": [0.34, -2.0, 2.31], "O248": [1.74, 0.27, 2.73], "Si5": [2.96, 0.96, 1.85]}, "end, those over 0.1 Å from the start": {"H282": [0.26, -0.27, 0.7], "H281": [-0.11, 0.35, 0.98], "Si127": [0.43, -0.47, 2.64], "Si140": [-0.22, -1.48, -2.36], "Si143": [-0.16, 1.62, -2.36], "O223": [-0.32, -0.37, 5.53]}}, "run_times": ["r²SCAN relaxation in our DFT code (280 atoms): 58 s on 16 vCPUs (AMD EPYC).", "r²SCAN single point with a search for lower states in our DFT code, 4 runs (280 to 281 atoms): 129 to 278 s each on 16 vCPUs (AMD EPYC, Intel Xeon).", "sketches of the reaction's routes from a model of springs: 6 s on 2 vCPUs (AMD EPYC).", "searches for saddles and their ends with a learned potential, and not DFT (281 atoms): 55 s on one shared H100.", "r²SCAN single point in our DFT code, 4 runs (281 atoms): 48 to 122 s each on 16 vCPUs (AMD EPYC, Intel Xeon).", "r²SCAN relaxation of a reaction's end in our DFT code, 3 runs (279 to 281 atoms): 117 to 294 s each on 16 vCPUs (AMD EPYC, Intel Xeon).", "r²SCAN elastic band in our DFT code (281 atoms): 953 s on 16 vCPUs (AMD EPYC).", "r²SCAN single point with a search for lower states in our DFT code (279 atoms): 17 s on one H100.", "HSE06 relaxation in our DFT code (280 atoms): 356 s on 16 vCPUs (AMD EPYC).", "HSE06 single point with a search for lower states in our DFT code, 2 runs (279 to 280 atoms): 36 to 40 s each on one H100.", "HSE06 relaxation of a reaction's end in our DFT code, 2 runs (281 atoms): 394 to 495 s each on 16 vCPUs (AMD EPYC, Intel Xeon).", "HSE06 elastic band in our DFT code (281 atoms): 3,081 s on 32 vCPUs (AMD EPYC).", "HSE06 single point with a search for lower states in our DFT code, 3 runs (281 atoms): 731 to 794 s each on 32 vCPUs (AMD EPYC, Intel Xeon).", "HSE06 relaxation of a reaction's end in our DFT code (279 atoms): 24 s on one H100.", "HISS single point with a search for lower states in our DFT code, 3 runs (281 atoms): 641 to 771 s each on 32 vCPUs (AMD EPYC, Intel Xeon).", "HISS single point with a search for lower states in our DFT code (280 atoms): 61 s on one H200.", "HISS single point with a search for lower states in our DFT code (279 atoms): 51 s on one H100.", "r²SCAN displacements of hydrogen in our DFT code, 3 runs (281 atoms): 441 to 688 s each on 16 vCPUs (AMD EPYC, Intel Xeon)."]}